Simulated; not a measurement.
{"formula": "Ru2ZrGe", "space_group": "Fm-3m", "property": "elastic stiffness", "method": {"name": "r²SCAN, from the stresses under strains of about 1% with the atoms relaxed, at 0 K", "program": "dft", "known_error": "In our tests of r²SCAN on semiconductors and insulators without moments, the bulk modulus was typically 6% from the measured one (167 crystals), and the shear modulus 4%, mostly too high (57)."}, "notes": ["The constants are the independent ones, in Voigt's notation.", "The first three moduli are a polycrystal's, as Hill's means of Reuss's and Voigt's bounds, and they give the sound speeds and the Debye temperature. The hydrostatic bulk modulus is a single crystal's, in the limit of zero pressure. The minimum conductivity is Cahill's estimate of what vibrations alone would carry in the same solid fully disordered, at high temperature, and isn't the crystal's.", "An elastically stable crystal can still have unstable vibrations.", "The remaining notes are on the crystal's structure and ground state.", "In an intermetallic compound, boride, carbide or silicide of a transition metal, the gap in r²SCAN can be too wide as well as too narrow."], "structure": {"cell": {"a": 6.245}, "sites": [["Ru", "8c", 0.25, 0.25, 0.25], ["Zr", "4a", 0, 0, 0], ["Ge", "4b", 0.5, 0.5, 0.5]], "relaxed_in": "r²SCAN", "starting_structure": "a calculated one from the Materials Project"}, "values": {"bulk_modulus_GPa": 223, "shear_modulus_GPa": 106, "young_modulus_GPa": 276, "poisson_ratio": 0.29, "elastically_stable": true, "elastic_constants_GPa": {"C11": 386, "C12": 141, "C44": 97.0}, "density_g_per_cm3": 9.98, "hydrostatic_bulk_modulus_GPa": 223, "bulk_modulus_bounds_GPa": [223, 223], "shear_modulus_bounds_GPa": [106, 107], "universal_anisotropy_index": 0.06, "bulk_over_shear_modulus": 2.09, "young_moduli_along_x_y_z_GPa": [310, 310, 310], "linear_compressibilities_along_x_y_z_per_TPa": [1.5, 1.5, 1.5], "longitudinal_sound_speed_km_per_s": 6.05, "transverse_sound_speed_km_per_s": 3.27, "mean_sound_speed_km_per_s": 3.64, "debye_temperature_K": 438, "minimum_lattice_thermal_conductivity_W_per_m_K": 1.1}, "ground_state": {"method": "r²SCAN", "program": "dft", "energy_above_hull_meV_per_atom": 0, "magnetic_order": "none"}, "run_times": {"this_property": ["r²SCAN relaxation in a fixed cell for the elastic constants, 2 runs (4 atoms, 17×17×17 k-mesh, 3 steps): 36 to 43 s each on 16 vCPUs (AMD EPYC)."]}}